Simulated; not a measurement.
{"series": "Permittivity and gap: anatase TiO₂ with 1 Sn for Ti in 8 formula units, as a (101) film under biaxial strain", "what_changes": "the strain", "about": "These values are gathered from the members' own records, and the series may have further members that aren't given here. A pair of members is compared in the methods that have both. The methods disagree on it if two put it in opposite orders, each by more than any stated margin, and it's otherwise too close to tell if one is within that margin. Signs are counted likewise. A percentage is null where the mean size is within the margin. Agreement between methods doesn't show that they're right.", "quantities": [{"quantity": "1000 over the static permittivity normal to the film", "methods_and_checks": ["DFT in VASP at 0 K, in small ordered cells, from structures that the learned potential PET-MAD proposed. Each functional has its own relaxations. A ferroelectric cell's permittivity is that of one frozen domain. So a dopant or strain that makes it more polar can lower it here, and yet raise it at room temperature, by bringing the Curie point nearer. No such permittivity has a check against measurements. Of the checks against measurements that bear on such cells, r²SCAN+rVV10 passed 1 and missed 4, as the members' records say. It missed the check of changes with doping and alloying. A doped cell is one arrangement in one shape of cell, either of which can decide the sign of a change."], "members": [{"member": "−2%", "note": "By formal charges, its ions' shifts give a polarisation in µC/cm² of 1.1 in r²SCAN+rVV10, 1.3 in PBEsol and 1.1 in the LDA.", "r²SCAN+rVV10": 17.1, "PBEsol": 15.0, "LDA": 18.7}, {"member": "0%", "r²SCAN+rVV10": 19.6, "PBEsol": 17.6, "LDA": 21.8}, {"member": "+2%", "note": "By formal charges, its ions' shifts give a polarisation in µC/cm² of 0.9 in r²SCAN+rVV10, 1.1 in PBEsol and 0.9 in the LDA.", "r²SCAN+rVV10": 23.1, "PBEsol": 21.5, "LDA": 26.2}], "agreement": {"margin": 0.4, "all methods": {"on_each_member's_sign": {"agree": 3, "disagree": 0}, "on_each_pair's_order": {"agree": 3, "disagree": 0}}, "PBEsol against r²SCAN+rVV10": {"on_each_member's_sign": {"agree": 3, "disagree": 0}, "on_each_pair's_order": {"agree": 3, "disagree": 0}, "mean_difference": -1.9, "mean_absolute_difference_as_percent_of_the_mean_size": 9.5, "mean_absolute_difference_in_changes_between_members_as_percent_of_their_mean_size": 8.3}, "LDA against r²SCAN+rVV10": {"on_each_member's_sign": {"agree": 3, "disagree": 0}, "on_each_pair's_order": {"agree": 3, "disagree": 0}, "mean_difference": 2.3, "mean_absolute_difference_as_percent_of_the_mean_size": 11.5, "mean_absolute_difference_in_changes_between_members_as_percent_of_their_mean_size": 25.0}}}, {"quantity": "1000 over the mean static permittivity", "methods_and_checks": ["DFT in VASP at 0 K, in small ordered cells, from structures that the learned potential PET-MAD proposed. Each functional has its own relaxations. A ferroelectric cell's permittivity is that of one frozen domain. So a dopant or strain that makes it more polar can lower it here, and yet raise it at room temperature, by bringing the Curie point nearer. No such permittivity has a check against measurements. Of the checks against measurements that bear on such cells, r²SCAN+rVV10 passed 1 and missed 4, as the members' records say. It missed the check of changes with doping and alloying. A doped cell is one arrangement in one shape of cell, either of which can decide the sign of a change."], "members": [{"member": "−2%", "note": "By formal charges, its ions' shifts give a polarisation in µC/cm² of 1.1 in r²SCAN+rVV10, 1.3 in PBEsol and 1.1 in the LDA.", "r²SCAN+rVV10": 25.4, "PBEsol": 23.1, "LDA": 27.3}, {"member": "0%", "r²SCAN+rVV10": 22.4, "PBEsol": 20.3, "LDA": 24.6}, {"member": "+2%", "note": "By formal charges, its ions' shifts give a polarisation in µC/cm² of 0.9 in r²SCAN+rVV10, 1.1 in PBEsol and 0.9 in the LDA.", "r²SCAN+rVV10": 16.2, "PBEsol": 12.5, "LDA": 19.0}], "agreement": {"margin": 0.4, "all methods": {"on_each_member's_sign": {"agree": 3, "disagree": 0}, "on_each_pair's_order": {"agree": 3, "disagree": 0}}, "PBEsol against r²SCAN+rVV10": {"on_each_member's_sign": {"agree": 3, "disagree": 0}, "on_each_pair's_order": {"agree": 3, "disagree": 0}, "mean_difference": -2.7, "mean_absolute_difference_as_percent_of_the_mean_size": 12.7, "mean_absolute_difference_in_changes_between_members_as_percent_of_their_mean_size": 17.4}, "LDA against r²SCAN+rVV10": {"on_each_member's_sign": {"agree": 3, "disagree": 0}, "on_each_pair's_order": {"agree": 3, "disagree": 0}, "mean_difference": 2.3, "mean_absolute_difference_as_percent_of_the_mean_size": 10.8, "mean_absolute_difference_in_changes_between_members_as_percent_of_their_mean_size": 9.8}}}, {"quantity": "the permittivity between fields of ±1 MV/cm normal to the film", "methods_and_checks": ["DFT in VASP at 0 K, in small ordered cells, from structures that the learned potential PET-MAD proposed. Each functional has its own relaxations. Of the checks against measurements that bear on such cells, r²SCAN+rVV10 passed none and missed 1, as the members' records say. A doped cell is one arrangement in one shape of cell, either of which can decide the sign of a change."], "members": [{"member": "−2%", "r²SCAN+rVV10": 58.2, "PBEsol": 65.4, "LDA": 52.8}, {"member": "0%", "r²SCAN+rVV10": 50.6, "PBEsol": 55.8, "LDA": 45.5}, {"member": "+2%", "r²SCAN+rVV10": 43.1, "PBEsol": 46.1, "LDA": 38.0}], "agreement": {"margin": 1.6, "all methods": {"on_each_member's_sign": {"agree": 3, "disagree": 0}, "on_each_pair's_order": {"agree": 3, "disagree": 0}}, "PBEsol against r²SCAN+rVV10": {"on_each_member's_sign": {"agree": 3, "disagree": 0}, "on_each_pair's_order": {"agree": 3, "disagree": 0}, "mean_difference": 5.13, "mean_absolute_difference_as_percent_of_the_mean_size": 10.1, "mean_absolute_difference_in_changes_between_members_as_percent_of_their_mean_size": 27.8}, "LDA against r²SCAN+rVV10": {"on_each_member's_sign": {"agree": 3, "disagree": 0}, "on_each_pair's_order": {"agree": 3, "disagree": 0}, "mean_difference": -5.2, "mean_absolute_difference_as_percent_of_the_mean_size": 10.3, "mean_absolute_difference_in_changes_between_members_as_percent_of_their_mean_size": 2.0}}}, {"quantity": "the gap, in eV", "methods_and_checks": ["DFT in VASP at 0 K, in small ordered cells, from structures that the learned potential PET-MAD proposed. Each functional has its own relaxations, but for the hybrids and any G₀W₀, which are on the r²SCAN+rVV10 structures. Of the checks against measurements that bear on such cells, HSE06 passed 1 and missed none, as the members' records say. A doped cell is one arrangement in one shape of cell, either of which can decide the sign of a change."], "members": [{"member": "−2%", "r²SCAN+rVV10": 2.6, "PBEsol": 2.2, "LDA": 2.19, "HSE06": 3.77, "dielectric-dependent hybrid": 3.67}, {"member": "0%", "r²SCAN+rVV10": 2.58, "PBEsol": 2.18, "LDA": 2.16, "HSE06": 3.74, "dielectric-dependent hybrid": 3.64}, {"member": "+2%", "r²SCAN+rVV10": 2.59, "PBEsol": 2.21, "LDA": 2.19, "HSE06": 3.76, "dielectric-dependent hybrid": 3.66}], "agreement": {"margin": 0.02, "all methods": {"on_each_member's_sign": {"agree": 3, "disagree": 0}, "on_each_pair's_order": {"agree": 0, "disagree": 0, "too_close_to_tell": 3}}, "PBEsol against r²SCAN+rVV10": {"on_each_member's_sign": {"agree": 3, "disagree": 0}, "on_each_pair's_order": {"agree": 0, "disagree": 0, "too_close_to_tell": 3}, "mean_difference": -0.393, "mean_absolute_difference_as_percent_of_the_mean_size": 15.2, "mean_absolute_difference_in_changes_between_members_as_percent_of_their_mean_size": null}, "LDA against r²SCAN+rVV10": {"on_each_member's_sign": {"agree": 3, "disagree": 0}, "on_each_pair's_order": {"agree": 0, "disagree": 0, "too_close_to_tell": 3}, "mean_difference": -0.41, "mean_absolute_difference_as_percent_of_the_mean_size": 15.8, "mean_absolute_difference_in_changes_between_members_as_percent_of_their_mean_size": null}, "HSE06 against r²SCAN+rVV10": {"on_each_member's_sign": {"agree": 3, "disagree": 0}, "on_each_pair's_order": {"agree": 0, "disagree": 0, "too_close_to_tell": 3}, "mean_difference": 1.17, "mean_absolute_difference_as_percent_of_the_mean_size": 45.0, "mean_absolute_difference_in_changes_between_members_as_percent_of_their_mean_size": null}, "dielectric-dependent hybrid against r²SCAN+rVV10": {"on_each_member's_sign": {"agree": 3, "disagree": 0}, "on_each_pair's_order": {"agree": 0, "disagree": 0, "too_close_to_tell": 3}, "mean_difference": 1.07, "mean_absolute_difference_as_percent_of_the_mean_size": 41.2, "mean_absolute_difference_in_changes_between_members_as_percent_of_their_mean_size": null}}}]}